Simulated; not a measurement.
{"formula": "FeSc2SnO6", "space_group": "P1", "property": "magnetic ordering temperature, exchange couplings and magnons", "method": {"name": "r²SCAN+U (U = 2.5 eV on Fe) fit to collinear orders' energies, with a classical Monte Carlo", "program": "The DFT code and UppASD 6.0.2", "known_error": "On oxides and fluorides with a U it was mostly too low, and came within a quarter of the measured ordering temperature for 7 of 9 in our first test but only 1 of 11 in a second, where it gave 0.1 to 2 times the measured one, and it was far too high for a ferromagnetic iodide."}, "notes": ["The couplings are from the energies of collinear orders, with the relaxed crystal held. 20 runs were made, in cells of up to 40 atoms. The k-meshes have 24 to 60 points.", "The magnons are from linear spin-wave theory without anisotropy.", "The Curie–Weiss temperature is much rougher than an ordering temperature, and can have the wrong sign where couplings compete.", "A coupling's neighbours are the number of such pairs that an atom of its first site has, on average.", "With the same couplings, quantum spins S would have mean-field and Curie–Weiss temperatures (S + 1)/S times as large as these classical ones.", "With a U the couplings and magnons may still be too strong. Classical spins order too low, which can hide that in the temperature.", "The values leave out spin–orbit coupling.", "The remaining notes are on the crystal's structure and ground state.", "In our tests on oxides, the gap in r²SCAN with a U missed measured ones by 0.5 eV on average, and was about as often too wide as too narrow.", "r²SCAN+U can choose the wrong magnetic order, or give one to a crystal that really has none."], "caution": "The crystal's structure or ground state is in some doubt; see the notes after the results.", "values": {"neel_temperature_K": 3.3, "mean_field_temperature_K": 4.9, "curie_weiss_temperature_K": -0.24, "model_keeps_the_order": true, "magnon_bandwidth_meV": 0.87, "fastest_magnon_speed_km_per_s": 0.31, "slowest_magnon_speed_km_per_s": 0.07, "mean_spins_with_what_they_induce_μB": {"Fe": 4.0}, "chief_couplings": [{"pair": "Fe–Fe", "distance_Å": 5.3, "neighbours": 2, "spins": "parallel", "J_meV": 0.09}, {"pair": "Fe–Fe", "distance_Å": 5.33, "neighbours": 2, "spins": "parallel", "J_meV": 0.03}, {"pair": "Fe–Fe", "distance_Å": 5.35, "neighbours": 2, "spins": "parallel", "J_meV": 0.18}, {"pair": "Fe–Fe", "distance_Å": 5.65, "neighbours": 2, "spins": "opposed", "J_meV": -0.32}, {"pair": "Fe–Fe", "distance_Å": 5.65, "neighbours": 2, "spins": "opposed", "J_meV": 0.07}, {"pair": "Fe–Fe", "distance_Å": 5.72, "neighbours": 2, "spins": "opposed", "J_meV": -0.11}, {"pair": "Fe–Fe", "distance_Å": 7.68, "neighbours": 2, "spins": "opposed", "J_meV": 0.03}]}, "structure": {"cell": {"a": 5.304, "b": 5.328, "c": 5.647, "alpha": 117.23, "beta": 90.97, "gamma": 119.58}, "sites": [["Fe", "1a", 0, 0, 0], ["Sc", "1a", 0.2157, 0.4295, 0.6376], ["Sc", "1a", 0.7182, 0.4359, 0.1409], ["Sn", "1a", 0.5092, 0.0151, 0.5178], ["O", "1a", 0.1214, 0.5377, 0.3304], ["O", "1a", 0.322, 0.2213, 0.817], ["O", "1a", 0.4091, 0.2099, 0.3197], ["O", "1a", 0.6083, 0.9163, 0.8233], ["O", "1a", 0.8006, 0.9155, 0.331], ["O", "1a", 0.9067, 0.5001, 0.8161]], "relaxed_in": "r²SCAN+U (U = 2.5 eV on Fe)", "starting_structure": "a calculated one from the Alexandria database"}, "ground_state": {"method": "r²SCAN+U", "program": "dft", "energy_above_hull_meV_per_atom": 44, "magnetic_order": "antiferromagnetic"}, "notes_on_the_results": {"notes": ["They are fitted to E = −Σ J e·e over pairs of unit vectors, so a positive J favours parallel spins. There are 7 couplings, out to 7.7 Å, which take in those of longer bonds. The fit misses the energies by 0.01 meV per spin, where those energies span 1.3 meV per spin.", "All of one atom's couplings add up to: Fe +1.26 meV. In such a sum each counts as positive where it favours this order. In the model, parallel spins lie 0.66 meV per spin above this order, with the structure held.", "In the model this order is stable against every small turn, so no spiral, canting or other order lies lower.", "The remaining notes are on the crystal's structure and ground state.", "The lowest calculated mixture of competing phases rests on the fitted energy of Fe, with which that metal's compounds are usually off by 0.1 eV for each of its atoms, and seldom by over 0.3. Alloys and other metal-rich compounds of Fe are left out in r²SCAN+U, and one of them might lower the mixture."]}, "run_times": {"this_property": ["r²SCAN+U single point, 20 runs (spin-polarised): from 15 s (20 atoms, 36 k-points) to 42 s (40 atoms, 24 k-points) on 16 vCPUs (AMD EPYC), summing to 8.4 min.", "UppASD, classical Heisenberg Monte Carlo temperature scan with the model's ground state and spin waves (2 spins and 14 couplings per cell, supercells of some thousands of spins): 26 s on 16 vCPUs (AMD EPYC).", "Together these used 2.4 vCPU-hours."]}}